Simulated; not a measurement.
{"formula": "CrNbSe5", "space_group": "P2_1/m", "property": "one free layer's structure and bands, and the energy to peel it off the crystal", "method": {"name": "r²SCAN+rVV10", "program": "dft", "known_error": "Layers with moments or a Hubbard U are all but untested against measurement, and in our tests of r²SCAN+rVV10 on others its exfoliation energies lay within the wide scatter of measurements for three crystals and 35% under the one measurement for a fourth, and of gapless layers only graphene has been compared, whose work function it put 0.3 eV too low."}, "notes": ["The layer's values leave out spin–orbit coupling.", "The free layer keeps the order of spins that it has within the crystal, and no other was tried.", "r²SCAN can give a metal moments that the real one lacks, so the layer's may be false, and so may the bands that it has with them.", "The shortest contact between the crystal's layers is Se–Se.", "The layer was relaxed with about 14 Å of vacuum between its images, keeping its symmetry, and wasn't tested for distortions or unstable vibrations. Its cell is converged to about 0.3% by its stress, with any steps made between relaxations in fixed cells.", "The space group and the ground state are the bulk crystal's, as are the sizes of the errors in the later notes, though their warnings about the method hold for the layer too.", "The remaining notes are on the crystal's structure and ground state.", "Without a U, r²SCAN+rVV10 can turn an insulating sulfide or selenide with moments into a metal, as r²SCAN did GaV₄S₈ in our tests, though most such metals had no gap in HSE06 either.", "r²SCAN+rVV10 can give a metal moments that are too large, or that the real one lacks, and can choose the wrong order."], "caution": "Some of these results are doubtful; see the notes after them.", "values": {"exfoliation_energy_meV_per_Å2": 27.4, "exfoliation_energy_meV_per_atom": 72, "layer_band_gap_eV": 0.0, "layer_states_at_fermi_level_per_eV_per_atom": 0.23, "layer_band_overlap_eV": 0.37, "layer_work_function_eV": 4.92, "layer_magnetic_order": "ferromagnetic", "layer_net_moment_μB_per_formula_unit": 2.82, "layer_thickness_between_outermost_nuclei_Å": 7.71, "layer_strain_when_freed_percent": {"least": -1.4, "greatest": -0.8}, "layer_spacing_in_the_crystal_Å": 8.17, "shortest_contact_between_layers_Å": 3.14}, "structure": {"free_layer": {"layer_group_in_its_standard_setting": "p2_1/m11", "cell": {"a": 3.509, "b": 10.319, "gamma": 90.0}, "columns": ["element", "x", "y", "height_Å", "moment_within_its_sphere_μB"], "atoms": [["Cr", 0.75, 0.3661, -0.607, 2.79], ["Cr", 0.25, 0.6339, 0.607, 2.79], ["Nb", 0.25, 0.0458, -1.92, 0.06], ["Nb", 0.75, 0.9542, 1.92, 0.06], ["Se", 0.75, 0.0776, -3.854, 0.0], ["Se", 0.75, 0.8706, -2.862, 0.0], ["Se", 0.25, 0.3082, -2.321, -0.1], ["Se", 0.75, 0.5995, -1.159, -0.13], ["Se", 0.75, 0.1279, -0.144, -0.03], ["Se", 0.25, 0.8721, 0.144, -0.03], ["Se", 0.25, 0.4005, 1.159, -0.13], ["Se", 0.75, 0.6918, 2.321, -0.1], ["Se", 0.25, 0.1294, 2.862, 0.0], ["Se", 0.25, 0.9224, 3.854, 0.0]], "relaxed_in": "r²SCAN+rVV10"}, "bulk_crystal": {"cell": {"a": 9.153, "b": 3.539, "c": 10.469, "beta": 116.8}, "sites": [["Cr", "2e", 0.0736, 0.25, 0.3949], ["Nb", "2e", 0.7645, 0.25, 0.8619], ["Se", "2e", 0.019, 0.25, 0.1347], ["Se", "2e", 0.1393, 0.25, 0.6513], ["Se", "2e", 0.3356, 0.25, 0.0041], ["Se", "2e", 0.4757, 0.25, 0.2579], ["Se", "2e", 0.7201, 0.25, 0.5856]], "relaxed_in": "r²SCAN+rVV10", "starting_structure": "a calculated one from the Materials Project"}}, "ground_state": {"method": "r²SCAN+rVV10", "program": "dft", "energy_above_hull_meV_per_atom": 0, "magnetic_order": "ferromagnetic", "kind_of_order_is_decided_in_this_method": false}, "notes_on_the_results": {"notes": ["The layer's bands overlap only slightly, and the method makes gaps too narrow, so the real layer may have one.", "The remaining notes are on the crystal's structure and ground state.", "The magnetic order is undecided, since the lowest states are too close to rank with confidence."]}, "run_times": {"this_property": ["r²SCAN+rVV10 single point, 11 runs (14 atoms, spin-polarised): from 32 s (96 k-points, cell with vacuum) to 2.6 min (768 k-points) on 16 vCPUs (AMD EPYC), summing to 17 min.", "r²SCAN+rVV10 relaxation in a fixed cell, 4 runs (14 atoms, 96 k-points, spin-polarised, cell with vacuum): from 54 s (6 steps) to 73 s (7 steps) on 16 vCPUs (AMD EPYC), summing to 4.0 min.", "r²SCAN+rVV10 single point with band energies, 2 runs (14 atoms, 96 k-points, spin-polarised, cell with vacuum): 42 s (bands at 28 k-points) and 83 s (bands at 99 k-points) on 16 vCPUs (AMD EPYC).", "Together these used 6.1 vCPU-hours."]}}